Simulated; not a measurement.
{"formula": "LiBi2IrO6", "space_group": "P2_1/c", "property": "Mössbauer parameters", "of": {"nucleus": "193Ir"}, "method": {"name": "r²SCAN", "program": "dft", "known_error": "These runs use the DFT code's usual PAW data, as the ground state did."}, "notes": ["The hyperfine field rests on the calculated magnetic order, leaves out its orbital and dipolar parts, which can be as large, and isn't given as a value. It has hardly been tested at this nucleus, and may be several times off.", "Spin–orbit coupling is left out, which can move the gradients at and beside Bi and Ir. In our tests it moved some heavy elements' by next to nothing, and Bi's in Bi₂Se₃ by over half.", "The gradients are those of the magnetic state, whose order, uneven filling of the orbitals or slight distortion can give a site a gradient or an asymmetry that the structure's symmetry forbids.", "The gradient at Ir depends on how its open d shell is filled, which spin–orbit coupling, left out here, can change. In our tests on four salts of Fe with nearly degenerate d orbitals, the splittings were mostly 1.6 to 3 times too large.", "The remaining notes are on the crystal's structure and ground state.", "The magnetic orders were compared without spin–orbit coupling, which is strong on Ir, and can change which is lowest.", "r²SCAN can choose the wrong magnetic order, or give one to a crystal that really has none."], "caution": "The crystal's structure or ground state is in some doubt; see the notes after the results.", "structure": {"cell": {"a": 5.474, "b": 5.923, "c": 9.428, "beta": 124.17}, "sites": [["Li", "2a", 0, 0, 0], ["Bi", "4e", 0.2258, 0.0766, 0.7279], ["Ir", "2d", 0.5, 0, 0.5], ["O", "4e", 0.1545, 0.0456, 0.2574], ["O", "4e", 0.2046, 0.668, 0.0232], ["O", "4e", 0.3812, 0.2354, 0.0622]], "relaxed_in": "r²SCAN", "starting_structure": "a guess, made by putting other elements into another crystal's structure, and relaxing or resizing it with learned potentials"}, "values": {"sites": {"Ir": {"isomer_shift_mm_per_s": -0.14, "quadrupole_splitting_mm_per_s": 0.66, "Vzz_1e21_V_per_m2": 3.95, "asymmetry": 0.72, "Vzz_axis": "at 36° to its shortest bond (to O)", "contact_hyperfine_field_T": null}}}, "ground_state": {"method": "r²SCAN", "program": "dft", "energy_above_hull_meV_per_atom": 7, "magnetic_order": "antiferromagnetic"}, "notes_on_the_results": {"notes": ["The parameters are for atoms at rest. Velocities are for the γ ray of 73 keV. The splitting has the sign of eQVzz, for the ground level's tabulated quadrupole moment Q of +751 mb (Stone, IAEA, INDC(NDS)-0833, 2021).", "At Ir the calculation gives a contact hyperfine field of size 51.7 T.", "By Löwdin's projections in the DFT code, Ir's d orbitals hold 6.84 electrons, and dxy + dx²−y² − (dxz + dyz)/2 − dz² is +0.20, with z along the axis of Vzz. These counts move charge from anions to cations, so they compare only between sites with like neighbours, and to about 0.03 electron. A positive imbalance makes Vzz more positive, but uneven p orbitals, which aren't counted, often outweigh it.", "The isomer shift is against Ir metal, from the density at the nucleus by a straight line that is fitted to the measured shifts of 7 sites. So few sites make the known error itself unsure, and five of them are complex ions, which we calculated in salts of our own choice.", "The remaining notes are on the crystal's structure and ground state.", "Without a U, the gap in r²SCAN of a compound with moments on an open d shell can be several times too narrow.", "We don't give the band gap with spin–orbit coupling, which is in doubt."]}, "run_times": {"this_property": ["r²SCAN single point with electric field gradients (40 atoms, 80 k-points, spin-polarised): 1.8 min on 16 vCPUs (Intel Xeon).", "r²SCAN single point (40 atoms, 80 k-points, spin-polarised): 52 s on 16 vCPUs (Intel Xeon).", "Together these used 42 vCPU-minutes."]}}